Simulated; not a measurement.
{"formula": "Ta5SnB2", "space_group": "I4/mcm", "property": "Bader charges", "method": {"name": "r²SCAN, with Bader's analysis of the density", "program": "our DFT code", "known_error": "In our tests on over 100 crystals, our DFT code's and VASP's mean charges of an element differed by 0.01 e in the median, and by about 0.3 e at most, in perchlorates, where our DFT code's match a calculation with all the electrons."}, "notes": ["Sites are numbered by element in the order of the structure's list, and are given only where an element's atoms differ by 0.05 e or more.", "A Bader charge is not an oxidation state: in a salt it's usually smaller, and in an alloy it also counts how the atoms share the space.", "Our own script averages the atoms' charges, and gives any maximum of the density on a bond between two like atoms of a non-metal or metalloid to those atoms.", "Electrons between the atoms, as in an electride, count as an atom's unless the density has a maximum there.", "The values leave out spin–orbit coupling.", "The remaining notes are on the crystal's structure and ground state.", "r²SCAN puts grey tin, the reference for Sn, about 0.1 eV per atom too far below white tin, the metal (against the real difference in Mehl et al., arXiv:2010.07168). So a metal's formation energy can be about 0.1 eV too high for each Sn atom, as our fit to measured intermetallics also finds, with a wide scatter. That changes its energy above the hull only where elemental Sn is a competing phase."], "structure": {"cell": {"a": 6.37, "c": 11.922}, "sites": [["Ta", "4c", 0, 0, 0], ["Ta", "16l", 0.1622, 0.6622, 0.1305], ["Sn", "4a", 0, 0, 0.25], ["B", "8h", 0.3722, 0.8722, 0]], "relaxed_in": "r²SCAN", "starting_structure": "a calculated one from the Alexandria database"}, "values": {"mean_charges_e": {"Ta": 0.84, "Sn": -1.3, "B": -1.45}, "charges_of_unlike_sites_e": {"Ta1": 0.62, "Ta2": 0.9}, "mean_basin_volumes_Å3": {"Ta": 15.3, "Sn": 21.7, "B": 11.4}}, "ground_state": {"method": "r²SCAN", "program": "our DFT code", "energy_above_hull_meV_per_atom": 57, "magnetic_order": "none"}, "run_times": {"this_property": ["Our DFT code, r²SCAN single point with Bader charges (16 atoms, 432 k-points): 59 s on 4 vCPUs (AMD EPYC)."]}}